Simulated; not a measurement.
{"material": "amorphous Nd₀.₇Ti₀.₃O₁.₆₅ on GaN", "family": "amorphous insulators on GaN and silicon carbide", "design": {"channel": "GaN", "host": "Nd", "guest": "Ti", "share": 0.3, "nitrogen": 0}, "what": "one periodic stack of amorphous Nd₀.₇Ti₀.₃O₁.₆₅ and GaN(0001), with two interfaces", "formula": "Ga120Nd28Ti12H18N120O75", "method": "Quenched from the melt with the learned potential PET-MAD, and partly relaxed in r²SCAN (our DFT code) with the channel's inner planes held. The barriers use this stack's line-up, HSE06 edges for the channel, and dielectric-dependent PBE0 edges for the vibrating glass. The channel is two mirrored halves, whose backs are capped with hydrogen and face each other across a gap.", "check_against_measurements": {"summary": "Barriers for holes were compared with 18 photoemission values from three groups, mostly of simple oxides on GaN. A change of insulator within one group's values was 0.63 eV off, against 1.03 eV for predicting no change, but among the metal oxides alone it was hardly better than predicting no change. Barriers for electrons failed the same check (1.6 eV off, no better than no change), and oxynitrides, the interface's own dipole and the other properties are unchecked.", "properties": {"barrier for holes": {"bar": "missed, with an error in a change of 0.63 eV, where 0.5 was allowed and predicting no change gives 1.03", "least_change_taken_as_resolved": "0.65 eV"}}, "failed": {"barrier for electrons": "an error in a change of 1.63 eV, against a bar of 0.50 and 1.60 for predicting no change"}}, "known_limit": "Against 12 measured cases on GaN and SiC, ten of this method's conduction edges were within about 0.8 eV, as often high as low. MgO's was about 3 eV too low, and that of an oxide of Al and Ti 1.5 eV too high. So a change in the barrier for electrons between insulators was no better than predicting none. Where our DFT code holds a lanthanide's 4f shell in the core, it uses pslibrary's PAW files with an added f projector. That projector was set by agreement with VASP, so a repeat in VASP isn't wholly independent.", "caveats": ["The learned potential treated Nd as La. DFT has Nd with its 4f shell in the core, so the edges leave out any 4f levels.", "By our own rule, a cell is partly crystallised if its cations' strongest Bragg peak is over half a perfect crystal's. Glassy ones have 0.15 to 0.4 of it, and some lie between.", "The hybrid's gaps of these glasses can miss those of real films by about 2 eV either way. Silica's is 9.9 eV against a measured 8.9 (Afanas'ev and Stesmans, 2000), and MgO's barriers on GaN are 2.3 eV for holes and 0.1 for electrons, against a measured 1.2 and 2.8 (Supardan and colleagues, 2019)."], "quench_ps": 13.8, "partly_crystallised": false, "strongest_bragg_peak_of_the_cations": 0.284, "barriers_ev": {"electrons": 1.456, "holes": 0.68}, "r2scan_gap_at_one_k_point_ev": 2.418, "largest_force_left_ev_angstrom": 0.18, "structure_from_learned_potential": {"lattice_angstrom": [[9.567, 5.524, 0.0], [-9.567, 5.524, 0.0], [0.0, 0.0, 48.184]], "sites_fractional": [["Ga", 0.0009, 0.5015, 0.5819], ["Ga", 0.17, 0.832, 0.5826], ["Ga", 0.9966, 0.0015, 0.5844], ["Ga", 0.1723, 0.3312, 0.5827], ["Ga", 0.3311, 0.6644, 0.5814], ["Ga", 0.3256, 0.158, 0.5819], ["Ga", 0.4971, 0.503, 0.5791], ["Ga", 0.6645, 0.8319, 0.583], ["Ga", 0.5, 0.9987, 0.5804], ["Ga", 0.6591, 0.3322, 0.5844], ["Ga", 0.8339, 0.667, 0.5751], ["Ga", 0.8302, 0.1655, 0.5838], ["N", 0.1659, 0.6657, 0.5684], ["N", 0.3324, 0.9968, 0.5681], ["N", 0.1616, 0.1616, 0.5686], ["N", 0.3296, 0.5, 0.5674], ["N", 0.4997, 0.8304, 0.5685], ["N", 0.494, 0.3315, 0.5694], ["N", 0.6685, 0.669, 0.5679], ["N", 0.8293, 0.9984, 0.5698], ["N", 0.6663, 0.1701, 0.5696], ["N", 0.8296, 0.4966, 0.5696], ["N", 0.0023, 0.835, 0.57], ["N", 0.0007, 0.3323, 0.5706], ["Ga", 0.167, 0.6668, 0.5281], ["Ga", 0.3333, 0.9999, 0.528], ["Ga", 0.166, 0.1662, 0.5285], ["Ga", 0.3317, 0.4997, 0.5276], ["Ga", 0.5, 0.8328, 0.5281], ["Ga", 0.4991, 0.3322, 0.5286], ["Ga", 0.6657, 0.6677, 0.5271], ["Ga", 0.8331, 0.0001, 0.5291], ["Ga", 0.6673, 0.1674, 0.5288], ["Ga", 0.8326, 0.4973, 0.5279], ["Ga", 0.0028, 0.8362, 0.5281], ["Ga", 0.0003, 0.3325, 0.5292], ["N", 0.0, 0.5, 0.5151], ["N", 0.1667, 0.8333, 0.5151], ["N", 0.0, 0.0, 0.5151], ["N", 0.1667, 0.3333, 0.5151], ["N", 0.3333, 0.6667, 0.5151], ["N", 0.3333, 0.1667, 0.5151], ["N", 0.5, 0.5, 0.5151], ["N", 0.6667, 0.8333, 0.5151], ["N", 0.5, 0.0, 0.5151], ["N", 0.6667, 0.3333, 0.5151], ["N", 0.8333, 0.6667, 0.5151], ["N", 0.8333, 0.1667, 0.5151], ["Ga", 0.0, 0.5, 0.4745], ["Ga", 0.1667, 0.8333, 0.4745], ["Ga", 0.0, 0.0, 0.4745], ["Ga", 0.1667, 0.3333, 0.4745], ["Ga", 0.3333, 0.6667, 0.4745], ["Ga", 0.3333, 0.1667, 0.4745], ["Ga", 0.5, 0.5, 0.4745], ["Ga", 0.6667, 0.8333, 0.4745], ["Ga", 0.5, 0.0, 0.4745], ["Ga", 0.6667, 0.3333, 0.4745], ["Ga", 0.8333, 0.6667, 0.4745], ["Ga", 0.8333, 0.1667, 0.4745], ["N", 0.1667, 0.6667, 0.4612], ["N", 0.3333, 1.0, 0.4612], ["N", 0.1667, 0.1667, 0.4612], ["N", 0.3333, 0.5, 0.4612], ["N", 0.5, 0.8333, 0.4612], ["N", 0.5, 0.3333, 0.4612], ["N", 0.6667, 0.6667, 0.4612], ["N", 0.8333, 1.0, 0.4612], ["N", 0.6667, 0.1667, 0.4612], ["N", 0.8333, 0.5, 0.4612], ["N", 0.0, 0.8333, 0.4612], ["N", 1.0, 0.3333, 0.4612], ["Ga", 0.1667, 0.6667, 0.4206], ["Ga", 0.3333, 1.0, 0.4206], ["Ga", 0.1667, 0.1667, 0.4206], ["Ga", 0.3333, 0.5, 0.4206], ["Ga", 0.5, 0.8333, 0.4206], ["Ga", 0.5, 0.3333, 0.4206], ["Ga", 0.6667, 0.6667, 0.4206], ["Ga", 0.8333, 1.0, 0.4206], ["Ga", 0.6667, 0.1667, 0.4206], ["Ga", 0.8333, 0.5, 0.4206], ["Ga", 0.0, 0.8333, 0.4206], ["Ga", 1.0, 0.3333, 0.4206], ["N", 0.0, 0.5, 0.4073], ["N", 0.1667, 0.8333, 0.4073], ["N", 0.0, 0.0, 0.4073], ["N", 0.1667, 0.3333, 0.4073], ["N", 0.3333, 0.6667, 0.4073], ["N", 0.3333, 0.1667, 0.4073], ["N", 0.5, 0.5, 0.4073], ["N", 0.6667, 0.8333, 0.4073], ["N", 0.5, 0.0, 0.4073], ["N", 0.6667, 0.3333, 0.4073], ["N", 0.8333, 0.6667, 0.4073], ["N", 0.8333, 0.1667, 0.4073], ["Ga", 0.0, 0.5, 0.3667], ["Ga", 0.1667, 0.8333, 0.3667], ["Ga", 0.0, 0.0, 0.3667], ["Ga", 0.1667, 0.3333, 0.3667], ["Ga", 0.3333, 0.6667, 0.3667], ["Ga", 0.3333, 0.1667, 0.3667], ["Ga", 0.5, 0.5, 0.3667], ["Ga", 0.6667, 0.8333, 0.3667], ["Ga", 0.5, 0.0, 0.3667], ["Ga", 0.6667, 0.3333, 0.3667], ["Ga", 0.8333, 0.6667, 0.3667], ["Ga", 0.8333, 0.1667, 0.3667], ["N", 0.1667, 0.6667, 0.3534], ["N", 0.3333, 1.0, 0.3534], ["N", 0.1667, 0.1667, 0.3534], ["N", 0.3333, 0.5, 0.3534], ["N", 0.5, 0.8333, 0.3534], ["N", 0.5, 0.3333, 0.3534], ["N", 0.6667, 0.6667, 0.3534], ["N", 0.8333, 1.0, 0.3534], ["N", 0.6667, 0.1667, 0.3534], ["N", 0.8333, 0.5, 0.3534], ["N", 0.0, 0.8333, 0.3534], ["N", 1.0, 0.3333, 0.3534], ["H", 0.3333, 1.0, 0.3322], ["H", 0.1667, 0.1667, 0.3322], ["H", 0.3333, 0.5, 0.3322], ["H", 0.5, 0.8333, 0.3322], ["H", 0.6667, 0.6667, 0.3322], ["H", 0.6667, 0.1667, 0.3322], ["H", 0.8333, 0.5, 0.3322], ["H", 0.0, 0.8333, 0.3322], ["H", 1.0, 0.3333, 0.3322], ["Ga", 0.9982, 0.5027, 0.9999], ["Ga", 0.1703, 0.8321, 0.9997], ["Ga", 0.9974, 0.999, 0.9977], ["Ga", 0.1723, 0.3269, 0.0004], ["Ga", 0.3242, 0.6529, 0.0004], ["Ga", 0.3398, 0.1618, 0.9979], ["Ga", 0.5011, 0.4984, 0.0003], ["Ga", 0.6625, 0.8302, 0.0025], ["Ga", 0.5014, 0.9963, 0.9983], ["Ga", 0.6674, 0.3339, 0.0091], ["Ga", 0.8365, 0.6675, 0.0026], ["Ga", 0.8358, 0.1705, 0.9987], ["N", 0.1641, 0.6648, 0.014], ["N", 0.3379, 0.9982, 0.0128], ["N", 0.1695, 0.1579, 0.0124], ["N", 0.3359, 0.4941, 0.0141], ["N", 0.4934, 0.8269, 0.013], ["N", 0.499, 0.3324, 0.0139], ["N", 0.6664, 0.6643, 0.0141], ["N", 0.8313, 0.001, 0.0125], ["N", 0.6672, 0.1652, 0.0131], ["N", 0.833, 0.5008, 0.0153], ["N", 0.0033, 0.8355, 0.0128], ["N", 0.0043, 0.334, 0.0123], ["Ga", 0.1666, 0.6669, 0.054], ["Ga", 0.3339, 0.9999, 0.0534], ["Ga", 0.1669, 0.1649, 0.0532], ["Ga", 0.3334, 0.4994, 0.0543], ["Ga", 0.4982, 0.8323, 0.0538], ["Ga", 0.497, 0.333, 0.0549], ["Ga", 0.6662, 0.666, 0.0545], ["Ga", 0.8342, 0.0007, 0.0536], ["Ga", 0.6666, 0.1636, 0.0547], ["Ga", 0.8357, 0.502, 0.0557], ["Ga", 0.0019, 0.8352, 0.0537], ["Ga", 0.001, 0.3336, 0.0533], ["N", 0.0, 0.5, 0.0672], ["N", 0.1667, 0.8333, 0.0672], ["N", 0.0, 0.0, 0.0672], ["N", 0.1667, 0.3333, 0.0672], ["N", 0.3333, 0.6667, 0.0672], ["N", 0.3333, 0.1667, 0.0672], ["N", 0.5, 0.5, 0.0672], ["N", 0.6667, 0.8333, 0.0672], ["N", 0.5, 0.0, 0.0672], ["N", 0.6667, 0.3333, 0.0672], ["N", 0.8333, 0.6667, 0.0672], ["N", 0.8333, 0.1667, 0.0672], ["Ga", 0.0, 0.5, 0.1078], ["Ga", 0.1667, 0.8333, 0.1078], ["Ga", 0.0, 0.0, 0.1078], ["Ga", 0.1667, 0.3333, 0.1078], ["Ga", 0.3333, 0.6667, 0.1078], ["Ga", 0.3333, 0.1667, 0.1078], ["Ga", 0.5, 0.5, 0.1078], ["Ga", 0.6667, 0.8333, 0.1078], ["Ga", 0.5, 0.0, 0.1078], ["Ga", 0.6667, 0.3333, 0.1078], ["Ga", 0.8333, 0.6667, 0.1078], ["Ga", 0.8333, 0.1667, 0.1078], ["N", 0.1667, 0.6667, 0.1211], ["N", 0.3333, 1.0, 0.1211], ["N", 0.1667, 0.1667, 0.1211], ["N", 0.3333, 0.5, 0.1211], ["N", 0.5, 0.8333, 0.1211], ["N", 0.5, 0.3333, 0.1211], ["N", 0.6667, 0.6667, 0.1211], ["N", 0.8333, 1.0, 0.1211], ["N", 0.6667, 0.1667, 0.1211], ["N", 0.8333, 0.5, 0.1211], ["N", 0.0, 0.8333, 0.1211], ["N", 1.0, 0.3333, 0.1211], ["Ga", 0.1667, 0.6667, 0.1617], ["Ga", 0.3333, 1.0, 0.1617], ["Ga", 0.1667, 0.1667, 0.1617], ["Ga", 0.3333, 0.5, 0.1617], ["Ga", 0.5, 0.8333, 0.1617], ["Ga", 0.5, 0.3333, 0.1617], ["Ga", 0.6667, 0.6667, 0.1617], ["Ga", 0.8333, 1.0, 0.1617], ["Ga", 0.6667, 0.1667, 0.1617], ["Ga", 0.8333, 0.5, 0.1617], ["Ga", 0.0, 0.8333, 0.1617], ["Ga", 1.0, 0.3333, 0.1617], ["N", 0.0, 0.5, 0.175], ["N", 0.1667, 0.8333, 0.175], ["N", 0.0, 0.0, 0.175], ["N", 0.1667, 0.3333, 0.175], ["N", 0.3333, 0.6667, 0.175], ["N", 0.3333, 0.1667, 0.175], ["N", 0.5, 0.5, 0.175], ["N", 0.6667, 0.8333, 0.175], ["N", 0.5, 0.0, 0.175], ["N", 0.6667, 0.3333, 0.175], ["N", 0.8333, 0.6667, 0.175], ["N", 0.8333, 0.1667, 0.175], ["Ga", 0.0, 0.5, 0.2156], ["Ga", 0.1667, 0.8333, 0.2156], ["Ga", 0.0, 0.0, 0.2156], ["Ga", 0.1667, 0.3333, 0.2156], ["Ga", 0.3333, 0.6667, 0.2156], ["Ga", 0.3333, 0.1667, 0.2156], ["Ga", 0.5, 0.5, 0.2156], ["Ga", 0.6667, 0.8333, 0.2156], ["Ga", 0.5, 0.0, 0.2156], ["Ga", 0.6667, 0.3333, 0.2156], ["Ga", 0.8333, 0.6667, 0.2156], ["Ga", 0.8333, 0.1667, 0.2156], ["N", 0.1667, 0.6667, 0.2289], ["N", 0.3333, 1.0, 0.2289], ["N", 0.1667, 0.1667, 0.2289], ["N", 0.3333, 0.5, 0.2289], ["N", 0.5, 0.8333, 0.2289], ["N", 0.5, 0.3333, 0.2289], ["N", 0.6667, 0.6667, 0.2289], ["N", 0.8333, 1.0, 0.2289], ["N", 0.6667, 0.1667, 0.2289], ["N", 0.8333, 0.5, 0.2289], ["N", 0.0, 0.8333, 0.2289], ["N", 1.0, 0.3333, 0.2289], ["H", 0.3333, 1.0, 0.2501], ["H", 0.1667, 0.1667, 0.2501], ["H", 0.3333, 0.5, 0.2501], ["H", 0.5, 0.8333, 0.2501], ["H", 0.6667, 0.6667, 0.2501], ["H", 0.6667, 0.1667, 0.2501], ["H", 0.8333, 0.5, 0.2501], ["H", 0.0, 0.8333, 0.2501], ["H", 1.0, 0.3333, 0.2501], ["O", 0.3996, 0.9328, 0.7785], ["O", 0.6603, 0.079, 0.9034], ["Nd", 0.1877, 0.8801, 0.8586], ["O", 0.3322, 0.4944, 0.7608], ["O", 0.789, 0.8604, 0.7241], ["Nd", 0.5767, 0.8674, 0.8149], ["O", 0.9567, 0.4935, 0.9634], ["Nd", 0.4834, 0.3278, 0.8588], ["O", 0.494, 0.7862, 0.898], ["O", 0.1778, 0.5842, 0.9077], ["O", 0.4901, 0.5616, 0.6692], ["O", 0.9943, 0.02, 0.6789], ["O", 0.6964, 0.0415, 0.7753], ["O", 0.4674, 0.3857, 0.8018], ["Nd", 0.3245, 0.4328, 0.7117], ["O", 0.379, 0.8126, 0.8505], ["O", 0.3878, 0.9983, 0.6654], ["O", 0.3842, 0.2617, 0.7371], ["O", 0.4665, 0.7674, 0.7336], ["O", 0.1856, 0.7272, 0.6679], ["Nd", 0.8122, 0.9793, 0.6538], ["O", 0.3567, 0.6015, 0.8144], ["Nd", 0.0255, 0.8475, 0.9334], ["O", 0.9737, 0.1666, 0.9048], ["O", 0.5285, 0.9972, 0.9604], ["O", 0.1899, 0.2862, 0.8013], ["Nd", 0.0511, 0.3886, 0.9417], ["O", 0.8786, 0.2891, 0.8207], ["Nd", 0.8408, 0.2078, 0.8655], ["Nd", 0.6143, 0.4428, 0.7611], ["O", 0.7243, 0.4717, 0.8507], ["Ti", 0.3444, 0.4483, 0.7963], ["O", 0.1866, 0.3084, 0.9628], ["O", 0.9649, 0.7578, 0.8356], ["O", 0.8259, 0.1651, 0.6221], ["Nd", 0.6366, 0.1768, 0.6528], ["O", 0.8809, 0.3825, 0.9033], ["Ti", 0.4895, 0.6721, 0.6401], ["O", 0.9912, 0.7013, 0.8934], ["O", 0.3403, 0.675, 0.6205], ["O", 0.1842, 0.8377, 0.9614], ["Nd", 0.7615, 0.6882, 0.8669], ["Nd", 0.3287, 0.5849, 0.8667], ["O", 0.2961, 0.2319, 0.6841], ["O", 0.2323, 0.9938, 0.7105], ["Ti", 0.5555, 0.0692, 0.7615], ["Nd", 0.9567, 0.2085, 0.7863], ["O", 0.366, 0.9539, 0.8957], ["Nd", 0.7795, 0.9956, 0.9332], ["Nd", 0.2861, 0.6867, 0.7725], ["O", 0.8233, 0.5128, 0.728], ["O", 0.9195, 0.7211, 0.6559], ["Nd", 0.297, 0.1279, 0.7907], ["Ti", 0.6219, 0.7455, 0.7392], ["Nd", 0.3314, 0.8397, 0.7061], ["Ti", 0.0175, 0.6333, 0.6501], ["O", 0.524, 0.5004, 0.9604], ["Ti", 0.5047, 0.9346, 0.8795], ["Ti", 0.3562, 0.8515, 0.6405], ["Nd", 0.3497, 0.7942, 0.9375], ["Nd", 0.3487, 0.312, 0.9326], ["Nd", 0.032, 0.0327, 0.7252], ["O", 0.3058, 0.0936, 0.8357], ["Nd", 0.4248, 0.3403, 0.6422], ["O", 0.5147, 0.5489, 0.8641], ["O", 0.9405, 0.4099, 0.7653], ["O", 0.0069, 0.5175, 0.62], ["O", 0.4714, 0.8079, 0.6639], ["O", 0.4017, 0.1842, 0.9613], ["O", 0.9056, 0.4822, 0.672], ["O", 0.0865, 0.6741, 0.7877], ["O", 0.6432, 0.7282, 0.7757], ["O", 0.968, 0.9863, 0.9596], ["Nd", 0.8806, 0.8153, 0.7973], ["O", 0.3071, 0.1327, 0.6195], ["O", 0.5656, 0.3077, 0.6842], ["O", 0.5826, 0.572, 0.7244], ["O", 0.6351, 0.335, 0.6222], ["O", 0.8293, 0.1847, 0.9602], ["O", 0.0285, 0.2302, 0.7375], ["O", 0.6318, 0.0277, 0.8494], ["O", 0.5617, 0.2191, 0.7766], ["O", 0.1293, 0.6451, 0.7342], ["O", 0.8292, 0.6738, 0.964], ["O", 0.9808, 0.9917, 0.622], ["Ti", 0.0914, 0.148, 0.8802], ["O", 0.4974, 0.5387, 0.6161], ["Nd", 0.7376, 0.5551, 0.6881], ["Nd", 0.9043, 0.509, 0.8206], ["O", 0.4967, 0.9825, 0.6185], ["O", 0.7562, 0.7517, 0.9165], ["O", 0.1067, 0.9968, 0.8911], ["O", 0.998, 0.1318, 0.8494], ["O", 0.8285, 0.1843, 0.6773], ["Nd", 0.1447, 0.9822, 0.653], ["Nd", 0.621, 0.2148, 0.9348], ["Nd", 0.9372, 0.3504, 0.7128], ["O", 0.6505, 0.8084, 0.622], ["O", 0.6459, 0.7999, 0.9637], ["O", 0.0681, 0.5356, 0.8564], ["O", 0.7383, 0.8246, 0.8317], ["O", 0.5235, 0.3045, 0.9057], ["O", 0.8263, 0.5923, 0.7806], ["Nd", 0.0398, 0.3481, 0.6452], ["O", 0.2824, 0.6068, 0.9638], ["O", 0.1416, 0.4225, 0.6886], ["Ti", 0.969, 0.579, 0.7566], ["O", 0.0572, 0.011, 0.7755], ["Ti", 0.015, 0.5507, 0.8909], ["Ti", 0.3952, 0.1689, 0.7073], ["Ti", 0.6783, 0.6672, 0.949], ["O", 0.2616, 0.3123, 0.8834], ["O", 0.5083, 0.0803, 0.724], ["O", 0.2027, 0.3349, 0.6203], ["O", 0.1831, 0.8212, 0.6208]]}, "structure_after_r2scan": {"lattice_angstrom": [[9.567, 5.524, 0.0], [-9.567, 5.524, 0.0], [0.0, 0.0, 48.184]], "sites_fractional": [["Ga", 0.0021, 0.502, 0.5823], ["Ga", 0.1702, 0.8332, 0.5838], ["Ga", 0.9985, 0.003, 0.5851], ["Ga", 0.1717, 0.3328, 0.5841], ["Ga", 0.3319, 0.6655, 0.5818], ["Ga", 0.3253, 0.1589, 0.5832], ["Ga", 0.4976, 0.5035, 0.5798], ["Ga", 0.6651, 0.8322, 0.5837], ["Ga", 0.5005, 0.9998, 0.581], ["Ga", 0.6588, 0.3322, 0.5849], ["Ga", 0.834, 0.6675, 0.576], ["Ga", 0.8316, 0.1673, 0.584], ["N", 0.1669, 0.6678, 0.5688], ["N", 0.3324, 0.9979, 0.5687], ["N", 0.1625, 0.1638, 0.5691], ["N", 0.3301, 0.5008, 0.5679], ["N", 0.5009, 0.8318, 0.5688], ["N", 0.4939, 0.3318, 0.5696], ["N", 0.6688, 0.6697, 0.5682], ["N", 0.8306, 0.9991, 0.5702], ["N", 0.6667, 0.1704, 0.5697], ["N", 0.8303, 0.4974, 0.5699], ["N", 0.0028, 0.8356, 0.5704], ["N", 0.0012, 0.3335, 0.5704], ["Ga", 0.1672, 0.6673, 0.5286], ["Ga", 0.3333, 0.0001, 0.5286], ["Ga", 0.1662, 0.1668, 0.5291], ["Ga", 0.3315, 0.4996, 0.5281], ["Ga", 0.5002, 0.8331, 0.5285], ["Ga", 0.4988, 0.3321, 0.529], ["Ga", 0.6658, 0.6677, 0.5275], ["Ga", 0.8331, 0.0002, 0.5295], ["Ga", 0.6672, 0.1675, 0.5291], ["Ga", 0.8326, 0.4974, 0.5283], ["Ga", 0.0028, 0.8363, 0.5286], ["Ga", 0.0007, 0.3327, 0.5295], ["N", 0.0, 0.5, 0.5151], ["N", 0.1667, 0.8333, 0.5151], ["N", 0.0, 0.0, 0.5151], ["N", 0.1667, 0.3333, 0.5151], ["N", 0.3333, 0.6667, 0.5151], ["N", 0.3333, 0.1667, 0.5151], ["N", 0.5, 0.5, 0.5151], ["N", 0.6667, 0.8333, 0.5151], ["N", 0.5, 0.0, 0.5151], ["N", 0.6667, 0.3333, 0.5151], ["N", 0.8333, 0.6667, 0.5151], ["N", 0.8333, 0.1667, 0.5151], ["Ga", 0.0, 0.5, 0.4745], ["Ga", 0.1667, 0.8333, 0.4745], ["Ga", 0.0, 0.0, 0.4745], ["Ga", 0.1667, 0.3333, 0.4745], ["Ga", 0.3333, 0.6667, 0.4745], ["Ga", 0.3333, 0.1667, 0.4745], ["Ga", 0.5, 0.5, 0.4745], ["Ga", 0.6667, 0.8333, 0.4745], ["Ga", 0.5, 0.0, 0.4745], ["Ga", 0.6667, 0.3333, 0.4745], ["Ga", 0.8333, 0.6667, 0.4745], ["Ga", 0.8333, 0.1667, 0.4745], ["N", 0.1667, 0.6667, 0.4612], ["N", 0.3333, 1.0, 0.4612], ["N", 0.1667, 0.1667, 0.4612], ["N", 0.3333, 0.5, 0.4612], ["N", 0.5, 0.8333, 0.4612], ["N", 0.5, 0.3333, 0.4612], ["N", 0.6667, 0.6667, 0.4612], ["N", 0.8333, 1.0, 0.4612], ["N", 0.6667, 0.1667, 0.4612], ["N", 0.8333, 0.5, 0.4612], ["N", 0.0, 0.8333, 0.4612], ["N", 1.0, 0.3333, 0.4612], ["Ga", 0.1667, 0.6667, 0.4206], ["Ga", 0.3333, 1.0, 0.4206], ["Ga", 0.1667, 0.1667, 0.4206], ["Ga", 0.3333, 0.5, 0.4206], ["Ga", 0.5, 0.8333, 0.4206], ["Ga", 0.5, 0.3333, 0.4206], ["Ga", 0.6667, 0.6667, 0.4206], ["Ga", 0.8333, 1.0, 0.4206], ["Ga", 0.6667, 0.1667, 0.4206], ["Ga", 0.8333, 0.5, 0.4206], ["Ga", 0.0, 0.8333, 0.4206], ["Ga", 1.0, 0.3333, 0.4206], ["N", 0.0, 0.5, 0.4073], ["N", 0.1667, 0.8333, 0.4073], ["N", 0.0, 0.0, 0.4073], ["N", 0.1667, 0.3333, 0.4073], ["N", 0.3333, 0.6667, 0.4073], ["N", 0.3333, 0.1667, 0.4073], ["N", 0.5, 0.5, 0.4073], ["N", 0.6667, 0.8333, 0.4073], ["N", 0.5, 0.0, 0.4073], ["N", 0.6667, 0.3333, 0.4073], ["N", 0.8333, 0.6667, 0.4073], ["N", 0.8333, 0.1667, 0.4073], ["Ga", 0.0, 0.5, 0.3667], ["Ga", 0.1667, 0.8333, 0.3667], ["Ga", 0.0, 0.0, 0.3667], ["Ga", 0.1667, 0.3333, 0.3667], ["Ga", 0.3333, 0.6667, 0.3667], ["Ga", 0.3333, 0.1667, 0.3667], ["Ga", 0.5, 0.5, 0.3667], ["Ga", 0.6667, 0.8333, 0.3667], ["Ga", 0.5, 0.0, 0.3667], ["Ga", 0.6667, 0.3333, 0.3667], ["Ga", 0.8333, 0.6667, 0.3667], ["Ga", 0.8333, 0.1667, 0.3667], ["N", 0.1667, 0.6667, 0.3534], ["N", 0.3333, 1.0, 0.3534], ["N", 0.1667, 0.1667, 0.3534], ["N", 0.3333, 0.5, 0.3534], ["N", 0.5, 0.8333, 0.3534], ["N", 0.5, 0.3333, 0.3534], ["N", 0.6667, 0.6667, 0.3534], ["N", 0.8333, 1.0, 0.3534], ["N", 0.6667, 0.1667, 0.3534], ["N", 0.8333, 0.5, 0.3534], ["N", 0.0, 0.8333, 0.3534], ["N", 1.0, 0.3333, 0.3534], ["H", 0.3333, 1.0, 0.3322], ["H", 0.1667, 0.1667, 0.3322], ["H", 0.3333, 0.5, 0.3322], ["H", 0.5, 0.8333, 0.3322], ["H", 0.6667, 0.6667, 0.3322], ["H", 0.6667, 0.1667, 0.3322], ["H", 0.8333, 0.5, 0.3322], ["H", 0.0, 0.8333, 0.3322], ["H", 1.0, 0.3333, 0.3322], ["Ga", 0.0049, 0.5045, 0.9986], ["Ga", 0.1693, 0.8342, 0.9986], ["Ga", 0.9963, 0.0021, 0.997], ["Ga", 0.1704, 0.3315, 0.9989], ["Ga", 0.3343, 0.6607, 0.0], ["Ga", 0.3356, 0.164, 0.9968], ["Ga", 0.503, 0.5022, 0.9996], ["Ga", 0.6658, 0.8325, 0.0024], ["Ga", 0.499, 0.9936, 0.9975], ["Ga", 0.6682, 0.3345, 0.0074], ["Ga", 0.8387, 0.6698, 0.0013], ["Ga", 0.8353, 0.1711, 0.9987], ["N", 0.1696, 0.6688, 0.0132], ["N", 0.3373, 0.0011, 0.0121], ["N", 0.1685, 0.1628, 0.0117], ["N", 0.3364, 0.4952, 0.0137], ["N", 0.4994, 0.8316, 0.0138], ["N", 0.4996, 0.3336, 0.0129], ["N", 0.6691, 0.6657, 0.0139], ["N", 0.8325, 0.0031, 0.013], ["N", 0.665, 0.1647, 0.0126], ["N", 0.836, 0.5019, 0.0138], ["N", 0.0034, 0.8378, 0.0125], ["N", 0.0034, 0.3349, 0.0125], ["Ga", 0.1672, 0.6675, 0.0533], ["Ga", 0.3339, 0.0003, 0.0527], ["Ga", 0.1667, 0.1657, 0.0526], ["Ga", 0.3331, 0.4991, 0.0538], ["Ga", 0.4991, 0.8331, 0.0538], ["Ga", 0.4972, 0.333, 0.0541], ["Ga", 0.6666, 0.6661, 0.0542], ["Ga", 0.8344, 0.001, 0.0535], ["Ga", 0.6662, 0.1636, 0.054], ["Ga", 0.836, 0.5022, 0.0546], ["Ga", 0.0018, 0.8355, 0.0532], ["Ga", 0.0011, 0.3338, 0.053], ["N", 0.0, 0.5, 0.0672], ["N", 0.1667, 0.8333, 0.0672], ["N", 0.0, 0.0, 0.0672], ["N", 0.1667, 0.3333, 0.0672], ["N", 0.3333, 0.6667, 0.0672], ["N", 0.3333, 0.1667, 0.0672], ["N", 0.5, 0.5, 0.0672], ["N", 0.6667, 0.8333, 0.0672], ["N", 0.5, 0.0, 0.0672], ["N", 0.6667, 0.3333, 0.0672], ["N", 0.8333, 0.6667, 0.0672], ["N", 0.8333, 0.1667, 0.0672], ["Ga", 0.0, 0.5, 0.1078], ["Ga", 0.1667, 0.8333, 0.1078], ["Ga", 0.0, 0.0, 0.1078], ["Ga", 0.1667, 0.3333, 0.1078], ["Ga", 0.3333, 0.6667, 0.1078], ["Ga", 0.3333, 0.1667, 0.1078], ["Ga", 0.5, 0.5, 0.1078], ["Ga", 0.6667, 0.8333, 0.1078], ["Ga", 0.5, 0.0, 0.1078], ["Ga", 0.6667, 0.3333, 0.1078], ["Ga", 0.8333, 0.6667, 0.1078], ["Ga", 0.8333, 0.1667, 0.1078], ["N", 0.1667, 0.6667, 0.1211], ["N", 0.3333, 1.0, 0.1211], ["N", 0.1667, 0.1667, 0.1211], ["N", 0.3333, 0.5, 0.1211], ["N", 0.5, 0.8333, 0.1211], ["N", 0.5, 0.3333, 0.1211], ["N", 0.6667, 0.6667, 0.1211], ["N", 0.8333, 1.0, 0.1211], ["N", 0.6667, 0.1667, 0.1211], ["N", 0.8333, 0.5, 0.1211], ["N", 0.0, 0.8333, 0.1211], ["N", 1.0, 0.3333, 0.1211], ["Ga", 0.1667, 0.6667, 0.1617], ["Ga", 0.3333, 1.0, 0.1617], ["Ga", 0.1667, 0.1667, 0.1617], ["Ga", 0.3333, 0.5, 0.1617], ["Ga", 0.5, 0.8333, 0.1617], ["Ga", 0.5, 0.3333, 0.1617], ["Ga", 0.6667, 0.6667, 0.1617], ["Ga", 0.8333, 1.0, 0.1617], ["Ga", 0.6667, 0.1667, 0.1617], ["Ga", 0.8333, 0.5, 0.1617], ["Ga", 0.0, 0.8333, 0.1617], ["Ga", 1.0, 0.3333, 0.1617], ["N", 0.0, 0.5, 0.175], ["N", 0.1667, 0.8333, 0.175], ["N", 0.0, 0.0, 0.175], ["N", 0.1667, 0.3333, 0.175], ["N", 0.3333, 0.6667, 0.175], ["N", 0.3333, 0.1667, 0.175], ["N", 0.5, 0.5, 0.175], ["N", 0.6667, 0.8333, 0.175], ["N", 0.5, 0.0, 0.175], ["N", 0.6667, 0.3333, 0.175], ["N", 0.8333, 0.6667, 0.175], ["N", 0.8333, 0.1667, 0.175], ["Ga", 0.0, 0.5, 0.2156], ["Ga", 0.1667, 0.8333, 0.2156], ["Ga", 0.0, 0.0, 0.2156], ["Ga", 0.1667, 0.3333, 0.2156], ["Ga", 0.3333, 0.6667, 0.2156], ["Ga", 0.3333, 0.1667, 0.2156], ["Ga", 0.5, 0.5, 0.2156], ["Ga", 0.6667, 0.8333, 0.2156], ["Ga", 0.5, 0.0, 0.2156], ["Ga", 0.6667, 0.3333, 0.2156], ["Ga", 0.8333, 0.6667, 0.2156], ["Ga", 0.8333, 0.1667, 0.2156], ["N", 0.1667, 0.6667, 0.2289], ["N", 0.3333, 1.0, 0.2289], ["N", 0.1667, 0.1667, 0.2289], ["N", 0.3333, 0.5, 0.2289], ["N", 0.5, 0.8333, 0.2289], ["N", 0.5, 0.3333, 0.2289], ["N", 0.6667, 0.6667, 0.2289], ["N", 0.8333, 1.0, 0.2289], ["N", 0.6667, 0.1667, 0.2289], ["N", 0.8333, 0.5, 0.2289], ["N", 0.0, 0.8333, 0.2289], ["N", 1.0, 0.3333, 0.2289], ["H", 0.3333, 1.0, 0.2501], ["H", 0.1667, 0.1667, 0.2501], ["H", 0.3333, 0.5, 0.2501], ["H", 0.5, 0.8333, 0.2501], ["H", 0.6667, 0.6667, 0.2501], ["H", 0.6667, 0.1667, 0.2501], ["H", 0.8333, 0.5, 0.2501], ["H", 0.0, 0.8333, 0.2501], ["H", 1.0, 0.3333, 0.2501], ["O", 0.4126, 0.9157, 0.7797], ["O", 0.6596, 0.0822, 0.9026], ["Nd", 0.1812, 0.8921, 0.8588], ["O", 0.3262, 0.4936, 0.7585], ["O", 0.8061, 0.8493, 0.7403], ["Nd", 0.5645, 0.8796, 0.8148], ["O", 0.9919, 0.5102, 0.9617], ["Nd", 0.4847, 0.3507, 0.858], ["O", 0.4811, 0.7864, 0.8984], ["O", 0.1792, 0.5712, 0.9069], ["O", 0.4659, 0.5521, 0.6693], ["O", 0.9736, 0.9916, 0.6818], ["O", 0.6997, 0.0573, 0.7783], ["O", 0.4684, 0.3918, 0.8014], ["Nd", 0.3323, 0.4303, 0.71], ["O", 0.371, 0.8288, 0.8518], ["O", 0.3901, 0.0021, 0.6667], ["O", 0.3896, 0.2704, 0.7348], ["O", 0.4725, 0.7646, 0.7329], ["O", 0.1966, 0.7293, 0.6686], ["Nd", 0.8168, 0.9845, 0.6524], ["O", 0.3634, 0.6233, 0.8125], ["Nd", 0.0265, 0.8699, 0.9322], ["O", 0.9547, 0.1548, 0.9044], ["O", 0.5052, 0.9782, 0.9595], ["O", 0.1997, 0.3107, 0.8019], ["Nd", 0.02, 0.3617, 0.9368], ["O", 0.886, 0.3119, 0.8223], ["Nd", 0.8364, 0.206, 0.8647], ["Nd", 0.6135, 0.4409, 0.7614], ["O", 0.7228, 0.4928, 0.8503], ["Ti", 0.3593, 0.4709, 0.7946], ["O", 0.1762, 0.3235, 0.961], ["O", 0.9646, 0.7736, 0.8347], ["O", 0.8282, 0.1682, 0.6223], ["Nd", 0.6323, 0.1724, 0.6526], ["O", 0.8924, 0.3912, 0.897], ["Ti", 0.4866, 0.672, 0.6405], ["O", 0.0271, 0.7269, 0.8962], ["O", 0.3437, 0.6819, 0.6206], ["O", 0.1749, 0.8436, 0.9605], ["Nd", 0.756, 0.7067, 0.8632], ["Nd", 0.3267, 0.6013, 0.8657], ["O", 0.2936, 0.2248, 0.6822], ["O", 0.2302, 0.9934, 0.7108], ["Ti", 0.5523, 0.0694, 0.7628], ["Nd", 0.9617, 0.2198, 0.788], ["O", 0.3785, 0.9774, 0.8998], ["Nd", 0.7616, 0.9949, 0.9329], ["Nd", 0.2821, 0.6816, 0.77], ["O", 0.8168, 0.4834, 0.729], ["O", 0.9238, 0.7156, 0.6581], ["Nd", 0.2898, 0.1509, 0.7943], ["Ti", 0.6187, 0.7278, 0.741], ["Nd", 0.3385, 0.844, 0.7067], ["Ti", 0.0271, 0.6369, 0.6508], ["O", 0.5341, 0.5102, 0.9602], ["Ti", 0.5009, 0.939, 0.8801], ["Ti", 0.3576, 0.8552, 0.6419], ["Nd", 0.3149, 0.7761, 0.9359], ["Nd", 0.3528, 0.3475, 0.9321], ["Nd", 0.0287, 0.0233, 0.7281], ["O", 0.3072, 0.1125, 0.8385], ["Nd", 0.4287, 0.3421, 0.6429], ["O", 0.5121, 0.5665, 0.8623], ["O", 0.9662, 0.4111, 0.7634], ["O", 0.0123, 0.5193, 0.6203], ["O", 0.4796, 0.8155, 0.6639], ["O", 0.3745, 0.187, 0.9591], ["O", 0.9214, 0.4801, 0.6724], ["O", 0.0854, 0.6636, 0.7879], ["O", 0.6073, 0.6654, 0.7757], ["O", 0.963, 0.9963, 0.9596], ["Nd", 0.8671, 0.8118, 0.7934], ["O", 0.304, 0.1369, 0.6207], ["O", 0.5671, 0.3071, 0.6818], ["O", 0.5958, 0.5702, 0.7221], ["O", 0.633, 0.3332, 0.6224], ["O", 0.8231, 0.182, 0.9607], ["O", 0.0055, 0.2049, 0.7395], ["O", 0.629, 0.0285, 0.8499], ["O", 0.5361, 0.2087, 0.7771], ["O", 0.1331, 0.6685, 0.7335], ["O", 0.8372, 0.6822, 0.9625], ["O", 0.9855, 0.9935, 0.6228], ["Ti", 0.0894, 0.1602, 0.8806], ["O", 0.4998, 0.5392, 0.6167], ["Nd", 0.7496, 0.5362, 0.6893], ["Nd", 0.9103, 0.5288, 0.8222], ["O", 0.4966, 0.9886, 0.6191], ["O", 0.763, 0.7654, 0.9144], ["O", 0.1085, 0.01, 0.8908], ["O", 0.0024, 0.148, 0.8491], ["O", 0.8207, 0.1773, 0.6768], ["Nd", 0.1436, 0.9858, 0.6552], ["Nd", 0.5395, 0.1625, 0.929], ["Nd", 0.9348, 0.3325, 0.7143], ["O", 0.6535, 0.8102, 0.6225], ["O", 0.661, 0.807, 0.964], ["O", 0.0918, 0.5854, 0.8546], ["O", 0.7334, 0.8311, 0.8268], ["O", 0.5029, 0.3135, 0.904], ["O", 0.8295, 0.5877, 0.78], ["Nd", 0.0307, 0.3498, 0.6471], ["O", 0.3365, 0.6365, 0.9634], ["O", 0.1337, 0.4033, 0.6903], ["Ti", 0.973, 0.5749, 0.7567], ["O", 0.0588, 0.0171, 0.7783], ["Ti", 0.0295, 0.5665, 0.8894], ["Ti", 0.3929, 0.1646, 0.7066], ["Ti", 0.6874, 0.6765, 0.9471], ["O", 0.2482, 0.334, 0.8865], ["O", 0.504, 0.0766, 0.7247], ["O", 0.1961, 0.3399, 0.6216], ["O", 0.1813, 0.8249, 0.6222]]}, "definitions": "The barrier for holes is the channel's valence edge less the insulator's, and that for electrons is the insulator's conduction edge less the channel's. By our own rule, the glass's valence edge passes over one filled level for every 20 anions, which in oxides usually puts it 0.2 to 0.7 eV under the highest, and with nitrogen can put it further. Its conduction edge passes over up to as many empty levels that are spread over fewer than ten atoms.", "run_times": ["r²SCAN and HSE06 on the channel's crystal in our DFT code (4 atoms): 11 s on 16 vCPUs (Intel Xeon).", "melt, quench and vibrations of the glass with PET-MAD, 6 runs (98 atoms): 2,067 to 2,386 s each on 4 vCPUs (AMD EPYC).", "r²SCAN relaxation of the glass in our DFT code, 6 runs (98 atoms): 191 to 723 s each on 16 vCPUs (AMD EPYC, Intel Xeon).", "levels of the glass in our DFT code, once with HSE06 and twice with dielectric-dependent PBE0, 6 runs (98 atoms): 285 to 993 s each on 16 vCPUs (AMD EPYC, Intel Xeon).", "melt and quench of the insulator on the channel with PET-MAD, 10 runs (283 atoms): 814 to 1,801 s each on 16 vCPUs (AMD EPYC, Intel Xeon).", "r²SCAN relaxation of the stack in our DFT code, 10 runs (373 atoms): 473 to 1,385 s each on 16 vCPUs (AMD EPYC, Intel Xeon)."]}